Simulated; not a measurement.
{"formula": "LiCa2Pd3", "space_group": "R-3m", "property": "electric field gradients and quadrupole couplings", "method": {"name": "r²SCAN", "program": "our DFT code", "known_error": "In our tests on 74 crystals, 83 quadrupole couplings of various elements lay typically 10% from the measured ones, and within 25% four times in five, though small ones can be far off."}, "notes": ["The gradients are for atoms at rest. Vzz is the tensor's principal value of largest size. A coupling is the size of eQVzz/h, for the isotope's tabulated quadrupole moment Q (Stone, IAEA, INDC(NDS)-0833, 2021).", "The gradient at Pd is what is left of large parts that cancel. In our repeats of gradients over 0.3 × 10²¹ V/m² that passed our other checks, our DFT code's and VASP's sizes differed by over a quarter at 3 of 36 sites of Pd and 12 of 55 of Pt."], "caution": "Some of these results are doubtful; see the notes after them.", "structure": {"cell": {"a": 5.586, "c": 12.399}, "sites": [["Li", "3a", 0, 0, 0], ["Ca", "6c", 0, 0, 0.374], ["Pd", "9d", 0.5, 0, 0.5]], "relaxed_in": "r²SCAN", "starting_structure": "a calculated one from the Alexandria database"}, "values": {"sites": {"Li": {"Vzz_1e21_V_per_m2": -0.21, "asymmetry": 0.0, "Vzz_axis": "along c", "isotope": "7Li", "quadrupole_coupling_size_MHz": 0.203, "highest_NQR_line_MHz": 0.101}, "Ca": {"Vzz_1e21_V_per_m2": -0.46, "asymmetry": 0.0, "isotope": "43Ca", "quadrupole_coupling_size_MHz": 0.459, "highest_NQR_line_MHz": 0.098}, "Pd": {"Vzz_1e21_V_per_m2": 12.0, "asymmetry": 0.98, "isotope": "105Pd", "quadrupole_coupling_size_MHz": 192, "highest_NQR_line_MHz": 51.0}}}, "ground_state": {"method": "r²SCAN", "program": "our DFT code", "energy_above_hull_meV_per_atom": 0, "magnetic_order": "none"}, "notes_on_the_results": {"notes": ["At Ca and Pd, a coarser mesh of k-points may change the gradient by up to a quarter, or by 0.04 × 10²¹ V/m² where it is small.", "Where the asymmetry is near 1, Vzz's sign and axis say little."]}, "run_times": {"this_property": ["Our DFT code, r²SCAN single point with electric field gradients (6 atoms, 16×16×16 k-mesh): 36 s on 16 vCPUs (Intel Xeon).", "Our DFT code, r²SCAN single point with electric field gradients (6 atoms, 12×12×12 k-mesh): 27 s on 4 vCPUs (Intel Xeon).", "Together these used 11 vCPU-minutes."]}}